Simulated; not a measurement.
{"formula": "Zr8Ag", "space_group": "I4/mmm", "property": "orbital make-up of the electronic states", "method": {"name": "r²SCAN, with Löwdin's projections of the states", "program": "our DFT code", "known_error": "In our tests on 61 crystals, our DFT code and VASP agreed within 0.05 eV on a centre and 1 point on a share nine times in ten, but another choice of orbitals often changes a share by 10 to 60% of itself, and typically moves a centre by 0.1 eV, or by 0.3 for an early metal's d and 0.7 for a metal's p."}, "notes": ["Our DFT code projects the states on free atoms' orbitals, made orthogonal by Löwdin's method, and our own script averages over energy, so counts and shares are approximate.", "A shell's centre is the mean energy of the middle 80% of its filled states, over all its element's atoms, and its marks are the means around their 10% and 90% points. Its count includes its share of the bonds, so a formally empty shell has one too.", "Energies are from the Fermi level, and states are counted down to −12 eV, or −17 for Zr 4d. A shell may have gaps between its marks, so its centre is a mean and needn't be a level. Weight in a distant band can pull a mark far out, and the centre too.", "Densities of states are of both spins, and are converged to about 5%, except beside narrow peaks and in dips. Those at the Fermi level are averaged over about 0.1 eV, so beside a steep edge they take in its tail.", "The rest of the states lies in shells that aren't named, such as most elements' outer s, or in no orbital, as between the atoms. Most metals' empty p shells aren't projected on, so their neighbours' counts and shares take in part of that weight."], "caution": "The crystal's structure or ground state is in some doubt; see the notes after the results.", "structure": {"cell": {"a": 11.021, "c": 3.311}, "sites": [["Zr", "8h", 0.3359, 0.3359, 0], ["Zr", "8i", 0.3337, 0, 0], ["Ag", "2a", 0, 0, 0]], "relaxed_in": "r²SCAN", "starting_structure": "a calculated one from the Alexandria database"}, "values": {"filled_shells": {"Zr 4d": {"electrons_per_atom": 3.1, "centre_eV": -1.32, "lower_mark_eV": -2.7, "upper_mark_eV": -0.2}, "Ag 4d": {"electrons_per_atom": 9.7, "centre_eV": -5.27, "lower_mark_eV": -5.6, "upper_mark_eV": -4.7}}, "states_at_the_fermi_level_per_eV_per_atom": 1.55, "mean_states_per_eV_per_atom_in_ranges_from_the_fermi_level": {"−1.5 to 0 eV": 1.21, "−0.3 to 0 eV": 1.28, "0 to 0.3 eV": 1.66, "0 to 1.5 eV": 1.13}, "shares_at_the_fermi_level_percent": {"Zr 4d": 85, "Ag 4d": 1, "the rest": 15}, "states_at_the_fermi_level_per_eV_per_atom_of_its_element": {"Zr 4d": 1.48, "Ag 4d": 0.083}}, "ground_state": {"method": "r²SCAN", "program": "our DFT code", "energy_above_hull_meV_per_atom": 114, "magnetic_order": "none"}, "notes_on_the_results": {"notes": ["Within 1.5 eV of the Fermi level the density of states, per eV and atom and averaged over about 0.1 eV, is highest (1.69) at +0.10 eV. It stays above half of that from −1.13 to +0.93 eV. Within 1.5 eV of the Fermi level it is lowest (0.63) at +1.15 eV.", "The remaining notes are on the crystal's structure and ground state.", "In the search of magnetic orders, one start lost its moments as it relaxed, and ended about 14 meV per atom below the ground state that is given, in another structure. So the crystal has a lower form."]}, "run_times": {"this_property": ["Our DFT code, r²SCAN single point with density of states (9 atoms, 11×11×11 k-mesh, 21×21×21 k-mesh for the density of states): 62 s on 16 vCPUs (AMD EPYC)."]}}